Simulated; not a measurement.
{"reaction": "SiH3(NSi2H6) → SiH(NSi2H6) + H2", "what": "Reductive elimination of H–H from trisilylamine (TSA), in the gas", "ligands": {"NSi2H6": "disilylamido"}, "about": "Each species is calculated as one uncharged molecule in vacuum, in its lowest form found, whatever its form in a real solid, liquid or vapour. Molecules are chosen to fill series, and some have never been made.", "series": ["Reductive elimination of H–H from SiH3Z, in the gas"], "method": {"program": "The DFT code, in Gaussian basis sets, with all electrons and scalar relativity (X2C).", "structures": "Shapes, conformers and spins were searched with the learned potential OrbMol-v2. The lowest few of each spin were then relaxed in PBE0-D3(BJ), which also gave the harmonic vibrations. That used x2c-TZVPPall on C and H, and the energies' basis on other atoms.", "energies": "Single points on those structures, each with a search for lower electronic states, in x2c-TZVPPall (quadruple zeta from K on) with added diffuse functions, and with no counterpoise correction. Open shells are unrestricted, and so is a singlet where that lowers it. Each species has the spin that is lowest in ωB97M-V, which is the main method. ωB97M(2) is a double hybrid.", "CCSD(T)": "On restricted Hartree–Fock orbitals, in x2c-TZVPPall, plus MP2's change on going to x2c-QZVPPall with added diffuse functions. Hf to Hg instead have cc-pwCVTZ-PP and cc-pwCVQZ-PP, with core potentials. The valence is correlated, with any shells just under it, and the rest is frozen. It isn't extrapolated to a complete basis.", "thermal_terms": "An ideal gas at 1 bar, of rigid rotors with PBE0-D3(BJ)'s unscaled harmonic vibrations. The entropy of modes under about 100 cm⁻¹ is damped by Grimme's formula. Only one conformer counts, so entropies and free energies of floppy molecules are rough. All the methods share these terms, and the spin–orbit shift.", "charges_and_bond_orders": "Intrinsic charges and spin populations come from the DFT code's own form of intrinsic atomic orbitals, and bond orders are Wiberg–Mayer indices in similar orbitals.", "spin_orbit_coupling": "Only degenerate radicals' first-order lowering is counted, from their PBE0 orbitals, or for a free atom from the DFT code's built-in PBE atom."}, "check_against_measurements": "On 16 measured enthalpies of reductive elimination (of H2, CH4, SiH4 or a halogen, mostly from groups 13 and 14), ωB97M-V is off by a mean of 11 kJ/mol (3.7%), and passes the marks that were set beforehand. Its changes between like molecules are 14% off, and 16 of the 16 clear ones have the right sign. The other methods' mean errors are PBE0-D3(BJ) 2.6% on 17, r²SCAN-D4 5.1% on 17, ωB97M(2) 2.3%, CCSD(T) 2.1% on 17. Cases that the two ωB97M functionals were probably fitted to don't count for those.", "check_of_the_search": "Of 139 random reactions that were searched again, with 2.5 times the effort and other random starts, 0 of 263 species and 2 of 32 saddles came out over 4 kJ/mol lower. The largest fall in a barrier was 41 kJ/mol (13%). The reaction enthalpies moved by a mean of 0.1 kJ/mol (0.04%). That leaves out 1 whose repeat hadn't ended.", "products_less_reactants": {"enthalpy_at_298_K_kJ_per_mol": {"ωB97M-V": 171.1, "PBE0-D3(BJ)": 183.5, "r²SCAN-D4": 187.0, "ωB97M(2)": 174.4, "CCSD(T)": 173.9}, "agreement": "The 5 values agree on its sign. They span 16 kJ/mol, or 9% of ωB97M-V's.", "its_parts_kJ_per_mol": {"ωB97M-V electronic energy": 184.7, "spin–orbit shift": 0.0, "PBE0-D3(BJ) zero-point energy": -19.6, "heating to 298 K": 6.0}, "PBE0-D3(BJ)_entropy_at_298_K_J_per_mol_K": 119, "ωB97M-V_Gibbs_energy_at_1_bar_kJ_per_mol": {"298 K": 136, "500 K": 109, "700 K": 82}, "D3(BJ)_dispersion's_part_of_PBE0's_value_kJ_per_mol": 2.2}, "barrier": {"path": "One step, in the reactant's spin, in which a hydrogen moves from the centre to the ligand, which leaves. No other mechanism was searched, and one may be faster.", "search": "It's the lowest found in 16 tries with the learned potential OrbMol-v2, refined in PBE0-D3(BJ). Only the potential's own saddle, which lies close by, was followed downhill to both sides.", "check_against_measurements": "A check on 9 measured activation energies (of β-hydride elimination from alkyls of B, Al and Ga, and of the decay of SiH4, Si2H6 and GeH4) missed its marks, as only 5 gave a saddle in PBE0. With ωB97M-V added for such saddles, 9 of the same cases give one, and ωB97M-V is off by a mean of 10 kJ/mol (6.3%), and most on Si2H6, whose saddle lies under its products. Its changes between like molecules are 83% off, and too few are clear for a verdict.", "from_the_separate_reactants_to_the_saddle_without_tunnelling": {"enthalpy_at_298_K_kJ_per_mol": {"ωB97M-V": 255.2, "PBE0-D3(BJ)": 243.1, "r²SCAN-D4": 239.5, "ωB97M(2)": 264.4, "CCSD(T)": 258.5}, "agreement": "The 5 values agree on its sign. They span 25 kJ/mol, or 10% of ωB97M-V's.", "its_parts_kJ_per_mol": {"ωB97M-V electronic energy": 266.3, "spin–orbit shift": 0.0, "PBE0-D3(BJ) zero-point energy": -10.6, "heating to 298 K": -0.5}, "PBE0-D3(BJ)_entropy_at_298_K_J_per_mol_K": 10, "ωB97M-V_Gibbs_energy_at_1_bar_kJ_per_mol": {"298 K": 252, "500 K": 249, "700 K": 247}, "D3(BJ)_dispersion's_part_of_PBE0's_value_kJ_per_mol": -0.1}, "saddle_in_PBE0-D3(BJ)": {"imaginary_wavenumber_cm⁻¹": 1190, "breaking": [{"bond": "Si–H", "length_Å": 1.672, "order": 0.75}, {"bond": "Si–H", "length_Å": 1.522, "order": 0.7}], "forming": [{"bond": "H–H", "length_Å": 1.165, "order": 0.21}], "moving_hydrogen's_intrinsic_charge_e": 0.01, "centre's_intrinsic_charge_e": 0.4, "atoms_Å": "Si 0.000 0.000 0.000; H -0.486 -0.892 1.134; H -1.042 -0.033 -1.058; H -1.396 -0.203 0.897; Si -0.960 2.733 0.751; N 0.357 1.627 0.504; Si 1.995 2.096 0.834; H -1.842 2.762 -0.443; H -1.768 2.331 1.932; H -0.395 4.090 0.987; H 2.877 0.983 0.399; H 2.340 3.336 0.091; H 2.212 2.355 2.282"}}, "rates": {"method": "Transition-state theory for this one path, with no tunnelling or recrossing. It's capped where the step or its reverse would outrun the collisions of hard spheres 5 Å across. It's the forward rate alone, in the high-pressure limit, so a small molecule at a reactor's pressure can be far slower, and a surface far faster. The rates aren't checked against measurements, and an error of 10 kJ/mol changes one 8-fold at 300 °C. The methods share their entropies, whose error can be tenfold too, and isn't in the spread.", "200 °C": {"log10_of_the_rate_per_s": {"ωB97M-V": -14.6, "PBE0-D3(BJ)": -13.3, "r²SCAN-D4": -12.9, "ωB97M(2)": -15.6, "CCSD(T)": -15.0}, "spread_across_methods_in_powers_of_ten": 2.7, "in_ωB97M-V": {"set_by": "the saddle", "ΔH_kJ_per_mol": 255, "log10_of_the_prefactor_of_exp(−ΔH/RT)_per_s": 13.6}}, "300 °C": {"log10_of_the_rate_per_s": {"ωB97M-V": -9.6, "PBE0-D3(BJ)": -8.5, "r²SCAN-D4": -8.1, "ωB97M(2)": -10.4, "CCSD(T)": -9.9}, "spread_across_methods_in_powers_of_ten": 2.3, "in_ωB97M-V": {"set_by": "the saddle", "ΔH_kJ_per_mol": 255, "log10_of_the_prefactor_of_exp(−ΔH/RT)_per_s": 13.7}}, "400 °C": {"log10_of_the_rate_per_s": {"ωB97M-V": -6.0, "PBE0-D3(BJ)": -5.1, "r²SCAN-D4": -4.8, "ωB97M(2)": -6.7, "CCSD(T)": -6.3}, "spread_across_methods_in_powers_of_ten": 1.9, "in_ωB97M-V": {"set_by": "the saddle", "ΔH_kJ_per_mol": 254, "log10_of_the_prefactor_of_exp(−ΔH/RT)_per_s": 13.7}}}, "species": [{"species": "SiH3(NSi2H6)", "name": "trisilylamine (TSA)", "formula": "H9NSi3", "spin": "singlet", "starts_relaxed": {"by the learned potential": 16, "by DFT, until clearly higher": 1}, "in_PBE0-D3(BJ)": {"bonds_to_the_centre": [{"ligand": "H", "count": 3, "distances_Å": {"Si–H": 1.487}, "bond_order": 0.94, "relaxed_force_constant_N_per_m": 280, "ligand's_intrinsic_charge_e": -0.13}, {"ligand": "NSi2H6", "count": 1, "distances_Å": {"Si–N": 1.735}, "bond_order": 0.85, "relaxed_force_constant_N_per_m": 389, "ligand's_intrinsic_charge_e": -0.38}], "angles_degrees": {"H–Si–H": [108, 109], "H–Si–N": [107, 111]}, "centre's_charge_e": {"intrinsic": 0.79, "Bader": 2.83}, "dipole_moment_D": 0.0, "highest_filled_level_eV": -7.68, "orbital_gap_eV": 7.14, "zero_point_energy_kJ_per_mol": 214.9, "entropy_at_298_K_J_per_mol_K": 361, "strongest_harmonic_infrared_bands_[cm⁻¹,km/mol]": [[938, 1090], [964, 394], [1016, 285], [2213, 455], [2220, 453]], "atoms_Å": "Si 0.000 0.000 0.000; H 1.149 -0.921 0.203; H -0.486 -0.125 -1.398; H -1.106 -0.387 0.913; Si -0.524 2.951 0.202; N 0.563 1.606 0.334; Si 2.214 1.868 0.798; H -1.846 2.410 -0.209; H -0.668 3.662 1.499; H -0.057 3.929 -0.814; H 3.154 1.410 -0.258; H 2.386 3.330 1.008; H 2.544 1.150 2.056"}}, {"species": "SiH(NSi2H6)", "name": "(disilylamido)hydridosilicon", "formula": "H7NSi3", "spin": "singlet", "spins_tried": ["singlet", "triplet"], "starts_relaxed": {"by the learned potential": 30, "by DFT, until clearly higher": 2}, "in_PBE0-D3(BJ)": {"bonds_to_the_centre": [{"ligand": "H", "count": 1, "distances_Å": {"Si–H": 1.543}, "bond_order": 0.93, "relaxed_force_constant_N_per_m": 214, "ligand's_intrinsic_charge_e": -0.16}, {"ligand": "NSi2H6", "count": 1, "distances_Å": {"Si–N": 1.732}, "bond_order": 1.14, "relaxed_force_constant_N_per_m": 384, "ligand's_intrinsic_charge_e": -0.29}], "angles_degrees": {"H–Si–N": [94]}, "centre's_charge_e": {"intrinsic": 0.45, "Bader": 1.45}, "dipole_moment_D": 0.66, "highest_filled_level_eV": -6.62, "orbital_gap_eV": 4.43, "zero_point_energy_kJ_per_mol": 168.9, "entropy_at_298_K_J_per_mol_K": 350, "strongest_harmonic_infrared_bands_[cm⁻¹,km/mol]": [[937, 524], [946, 238], [963, 331], [1935, 286], [2235, 259]], "atoms_Å": "Si 0.000 0.000 0.000; H -0.475 -0.086 -1.466; Si 2.185 -1.741 1.176; N 1.187 -1.250 -0.172; Si 1.375 -2.025 -1.734; H 1.800 -0.917 2.347; H 3.620 -1.533 0.855; H 1.976 -3.181 1.474; H 0.118 -2.697 -2.139; H 1.776 -1.037 -2.763; H 2.449 -3.050 -1.608"}}, {"species": "H2", "name": "hydrogen", "formula": "H2", "smiles": "[H][H]", "spin": "singlet"}], "run_times": ["search over shapes, conformers and spins, with the learned potential OrbMol-v2, 3 runs (2 to 13 atoms): 10 to 27 s each on 4 vCPUs (AMD EPYC, Intel Xeon).", "PBE0-D3(BJ) relaxations and vibrations, in the DFT code, 3 runs (2 to 13 atoms): 3 to 37 s each on 4 vCPUs (AMD EPYC).", "single points in four functionals, with PBE0's charges and bond orders, in the DFT code, 4 runs (2 to 13 atoms): 10 to 56 s each on 4 vCPUs (AMD EPYC).", "CCSD(T) in a triple-zeta basis, and MP2 in a quadruple-zeta one, in the DFT code, 3 runs (11 to 13 atoms): 15 to 20 s each on 16 vCPUs (AMD EPYC).", "CCSD(T) in a triple-zeta basis, and MP2 in a quadruple-zeta one, in the DFT code (2 atoms): 3 s on 4 vCPUs (AMD EPYC).", "search for the saddle point, with the learned potential OrbMol-v2 (13 atoms): 103 s on 4 vCPUs (AMD EPYC).", "PBE0-D3(BJ) saddle search and vibrations, in the DFT code (13 atoms): 40 s on 4 vCPUs (AMD EPYC)."]}